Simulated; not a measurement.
{"formula": "Ag2SiS3", "space_group": "Cc", "property": "electric field gradients and quadrupole couplings", "method": {"name": "r²SCAN", "program": "dft", "known_error": "In our tests on 74 crystals, 83 quadrupole couplings of various elements lay typically 10% from the measured ones, and within 25% four times in five, though small ones can be far off."}, "notes": ["The gradients are for atoms at rest. Vzz is the tensor's principal value of largest size. A coupling is the size of eQVzz/h, for the isotope's tabulated quadrupole moment Q (Stone, IAEA, INDC(NDS)-0833, 2021). A site's number counts its element's sites in the structure's order.", "The remaining notes are on the crystal's structure and ground state.", "r²SCAN puts Cu's and Ag's filled d levels too high, so such a compound's gap is typically 0.6 to 1.1 eV too narrow, and can close."], "caution": "The crystal's structure or ground state is in some doubt; see the notes after the results.", "structure": {"cell": {"a": 6.601, "b": 12.344, "c": 6.428, "beta": 103.86}, "sites": [["Ag", "4a", 0, 0.0999, 0], ["Ag", "4a", 0.0319, 0.2621, 0.5146], ["Si", "4a", 0.4778, 0.0792, 0.4841], ["S", "4a", 0.1036, 0.4399, 0.3373], ["S", "4a", 0.1292, 0.282, 0.9156], ["S", "4a", 0.1543, 0.0806, 0.4098]], "relaxed_in": "r²SCAN", "starting_structure": "a calculated one from the Open Quantum Materials Database"}, "values": {"sites": {"Ag1": {"Vzz_1e21_V_per_m2": 7.8, "asymmetry": 0.67}, "Ag2": {"Vzz_1e21_V_per_m2": 4.35, "asymmetry": 0.74}, "Si": {"Vzz_1e21_V_per_m2": -3.9, "asymmetry": 0.59}, "S1": {"Vzz_1e21_V_per_m2": -11.4, "asymmetry": 0.69, "Vzz_axis": "at 90° to its shortest bond (to Si)", "isotope": "33S", "quadrupole_coupling_size_MHz": 19.2, "highest_NQR_line_MHz": 10.3}, "S2": {"Vzz_1e21_V_per_m2": 10.6, "asymmetry": 0.17, "Vzz_axis": "towards a neighbouring Si", "isotope": "33S", "quadrupole_coupling_size_MHz": 17.8, "highest_NQR_line_MHz": 8.96}, "S3": {"Vzz_1e21_V_per_m2": 10.2, "asymmetry": 0.38, "Vzz_axis": "towards a neighbouring Si", "isotope": "33S", "quadrupole_coupling_size_MHz": 17.2, "highest_NQR_line_MHz": 8.8}}}, "ground_state": {"method": "r²SCAN", "program": "dft", "energy_above_hull_meV_per_atom": 14, "magnetic_order": "none"}, "notes_on_the_results": {"notes": ["By Löwdin's projections, S1's p orbital along the axis of Vzz holds 1.78 electrons, and the two across it 1.44 each on average; S2's p orbital along the axis of Vzz holds 1.37 electrons, and the two across it 1.74 each on average; S3's p orbital along the axis of Vzz holds 1.37 electrons, and the two across it 1.73 each on average. These counts move charge from anions to cations, so they compare only between sites with like neighbours, and to about 0.03 electron. In our tests such counts followed large changes of a gradient, but not always those of about 10%.", "The remaining notes are on the crystal's structure and ground state.", "Started from a learned potential's guess instead, DFT relaxes the crystal into another form, with space group Cc and 20.89 Å³ per atom, which is 10 meV per atom lower.", "Another structure of this formula, one from the Materials Project in space group P2_1/c, lies 11 meV per atom below the crystal."]}, "run_times": {"this_property": ["r²SCAN single point with electric field gradients (12 atoms, 160 k-points): 27 s on 4 vCPUs (AMD EPYC).", "r²SCAN single point (12 atoms, 160 k-points): 36 s on 4 vCPUs (AMD EPYC).", "Together these used 4.2 vCPU-minutes."]}}